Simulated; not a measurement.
{"formula": "La8Po3O8Se", "space_group": "P4/mmm", "property": "relaxed structure and formation energy", "method": {"name": "r²SCAN", "program": "our DFT code", "known_error": "On oxides and halides in our tests, it missed measured formation enthalpies by 0.07 eV per atom and volumes by 1% on average."}, "notes": ["A learned potential took the relaxation's first steps, and DFT finished it. No distortion of lower symmetry was looked for, except any that an order of spins or orbitals brings, so the crystal may be unstable against one.", "The values with spin–orbit coupling rest on a further run, with no atom moved. All the others leave it out. In our tests on six compounds, our DFT code and VASP differed by 0.01 eV per atom on average in the coupling's effect on the formation energy.", "The hull is built from a list of measured and predicted phases of these elements, in the same method. Most of those were relaxed by a learned potential and then loosely by DFT, which in a few left the potential's cell as it was.", "Without spin–orbit coupling, which lowers free atoms of Tl, Pb, Bi and Po, the cohesive energy is too high.", "The density takes Po's mass number as 209.", "A label such as La1 counts that element's sites, in the structure's order.", "Our list of phases has no other structure of this formula, so none was compared.", "Nearly all the compounds of Po from which the hull is built are copies of like elements' compounds, so a missing competing phase is likelier than usual.", "Polonium has no stable isotope, so this crystal is radioactive.", "Without spin–orbit coupling, the gap in r²SCAN of a compound of Pb, Bi or Po can be far wider than the real one, as it is in PbTe and Bi₂Te₃.", "With spin–orbit coupling a gap in r²SCAN is usually too narrow, so it needn't be nearer the real one than the gap without."], "caution": "Some of these results are doubtful; see the notes after them.", "values": {"formation_energy_eV_per_atom": -3.245, "energy_above_hull_meV_per_atom": 6, "cohesive_energy_eV_per_atom": 6.41, "band_gap_eV": 1.95, "density_g_per_cm3": 7.16, "volume_Å3_per_atom": 22.56, "magnetic_order": "none", "formation_energy_with_spin_orbit_eV_per_atom": -3.213, "band_gap_with_spin_orbit_eV": 1.39, "dimensions_of_bonding": 3, "is_polar": false, "nearest_neighbours_Å": {"La–O": 2.39, "La–Se": 3.51, "La–Po": 3.63}, "neighbours": {"La1, La2 and La3": "4 O at 2.39 Å and 4 Po at 3.63 Å", "La4": "4 O at 2.39 Å, 4 Se at 3.51 Å and 5 La (4 at 3.77 and 1 at 3.90 Å) [LaO₄Se₄ square antiprism]", "Po1 and Po2": "8 La at 3.63 Å", "O1 and O2": "4 La at 2.39 Å", "Se": "8 La at 3.51 Å"}, "lowest_mixture_of_other_formulas": [{"formula": "La2PoO2", "space_group": "I4/mmm", "share_of_atoms": 0.75, "formation_energy_eV_per_atom": -3.203, "structure_is_by_analogy": true}, {"formula": "La2O2Se", "space_group": "P-3m1", "share_of_atoms": 0.25, "formation_energy_eV_per_atom": -3.395, "structure_is_from": "the Materials Project"}], "energy_above_that_mixture_meV_per_atom": 6}, "structure": {"cell": {"a": 4.134, "c": 26.407}, "sites": [["La", "2g", 0, 0, 0.1723], ["La", "2g", 0, 0, 0.3358], ["La", "2h", 0.5, 0.5, 0.0818], ["La", "2h", 0.5, 0.5, 0.4262], ["Po", "1a", 0, 0, 0], ["Po", "2h", 0.5, 0.5, 0.254], ["O", "4i", 0, 0.5, 0.127], ["O", "4i", 0, 0.5, 0.381], ["Se", "1b", 0, 0, 0.5]], "relaxed_in": "r²SCAN", "before_relaxation": {"source": "a guess, made by putting other elements into another crystal's structure, with its cell estimated from like compounds, by learned potentials and a fit to DFT's volumes", "space_group": "P4/mmm", "cell": {"a": 4.109, "c": 26.426}, "sites": [["La", "2g", 0, 0, 0.1716], ["La", "2g", 0, 0, 0.3352], ["La", "2h", 0.5, 0.5, 0.0811], ["La", "2h", 0.5, 0.5, 0.426], ["Po", "1a", 0, 0, 0], ["Po", "2h", 0.5, 0.5, 0.2527], ["O", "4i", 0, 0.5, 0.1263], ["O", "4i", 0, 0.5, 0.38], ["Se", "1b", 0, 0, 0.5]]}}, "notes_on_the_results": {"notes": ["Through their 4 O, La1 to La3 each share edges with 4 La, and corners with 4 La (La–O–La 120°). Through its 4 O and 4 Se, La4 shares faces with 5 La, edges with 8 La, and corners with 8 La. That count leaves out Po.", "The formation energy is relative to double hcp La, simple cubic Po, O₂ molecules and trigonal Se.", "The relaxed crystal is itself among the listed phases, one built by analogy with a form of La₈O₈Te₃Se.", "No moments survive from a start with parallel spins.", "Whether the band gap is direct is left open, since the calculated cell is nearly 4 copies of a smaller one, whose bands it folds together."]}, "run_times": {"relaxation_and_ground_state": ["The learned potential PET-MAD, first guess at the structure, which DFT may not use (20 atoms): 18 s on 4 vCPUs (AMD EPYC).", "Our DFT code, r²SCAN single point, 3 runs (20 atoms): from 18 s (25 k-points) to 88 s (32 k-points, spin-polarised) on 4 vCPUs (Intel Xeon), summing to 2.7 min.", "Our DFT code, r²SCAN relaxation (20 atoms, 32 k-points, 8 steps): 73 s on 16 vCPUs (Intel Xeon).", "Our DFT code, r²SCAN single point with band energies (20 atoms, 32 k-points, bands at 36 k-points): 39 s on 16 vCPUs (Intel Xeon).", "Our DFT code, r²SCAN single point with band energies (20 atoms, 32 k-points, bands at 13 k-points): 58 s on 4 vCPUs (Intel Xeon).", "Our DFT code, r²SCAN+SOC single point with band energies, 2 runs (20 atoms, 25 k-points): 3.2 min (bands at 12 k-points) and 16 min (with a search for the band edges over many further k-points) on 16 vCPUs (Intel Xeon).", "Together these used 5.9 vCPU-hours."]}}